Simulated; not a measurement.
{"formula": "Ca(AsF6)(BF4)", "space_group": "Pnma", "property": "spin–orbit splittings at the band edges", "method": {"name": "r²SCAN with spin–orbit coupling", "program": "dft", "known_error": "In our tests on 11 semiconductors with no atom heavier than tellurium, r²SCAN's split-off energies were typically 5% under the measured ones (in Carrier and Wei, arXiv:cond-mat/0403409), while its gaps are usually too narrow, and its spin splittings have had only one test against measurement (Sakano et al., arXiv:1205.3005)."}, "notes": ["The bands, and so the gap, were made self-consistent with spin–orbit coupling, with no atom moved.", "The crystal has an inversion, which with time reversal keeps every level twofold, so no band's spins are split.", "The remaining notes are on the crystal's structure and ground state.", "The gap of a halide in r²SCAN is typically 25 to 35% too narrow, by our tests."], "structure": {"cell": {"a": 9.933, "b": 5.815, "c": 11.166}, "sites": [["Ca", "4c", 0.2323, 0.25, 0.115], ["B", "4c", 0.3612, 0.25, 0.4295], ["As", "4c", 0.4836, 0.25, 0.805], ["F", "4c", 0.0015, 0.25, 0.0704], ["F", "4c", 0.0815, 0.25, 0.8205], ["F", "4c", 0.3161, 0.25, 0.3108], ["F", "4c", 0.386, 0.25, 0.9336], ["F", "8d", 0.0843, 0.0365, 0.6309], ["F", "8d", 0.1207, 0.5385, 0.2438], ["F", "8d", 0.1875, 0.5554, 0.989]], "relaxed_in": "r²SCAN", "starting_structure": "a guess, made by putting other elements into another crystal's structure, and relaxing or resizing it with learned potentials"}, "values": {"r²SCAN_gap_without_the_coupling_eV": 6.32, "r²SCAN_gap_with_the_coupling_eV": 6.32, "valence_top_at": "Γ", "conduction_bottom_at": "Γ", "valence_spin_splitting_meV": 0, "valence_spin_splitting_coefficient_α_eV_Å": 0, "conduction_spin_splitting_meV": 0, "conduction_spin_splitting_coefficient_α_eV_Å": 0}, "ground_state": {"method": "r²SCAN", "program": "dft", "energy_above_hull_meV_per_atom": 0, "magnetic_order": "none"}, "notes_on_the_results": {"notes": ["Without the coupling, neither edge is a threefold level that lies clear of the other bands, so no split-off energy is given."]}, "run_times": {"this_property": ["r²SCAN+SOC single point with band energies (52 atoms, 16 k-points, with a search for the band edges over many further k-points): 56 s on 16 vCPUs (AMD EPYC)."]}}